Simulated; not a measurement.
{"material": "amorphous Sb₁₆Ge₁₅Sn₇Se₆₂", "family": "infrared chalcogenide glasses", "design": {"base": "Se", "second": "Sn", "second_percent": 7, "third": "Sb", "third_percent": 16, "fourth": "Ge", "fourth_percent": 15}, "nominal_atomic_percent": {"Ge": 15.0, "Sb": 16.0, "Se": 62.0, "Sn": 7.0}, "method": "One cell of this glass, which learned potentials quenched from the melt and DFT then relaxed. One cell's values scatter about the glass's. The melts were cooled under a load, which was chosen to bring six trial glasses near their measured densities. So fast a quench leaves more disorder than a real glass has, and the composition may really crystallise or unmix. VASP then calculated the cells in r²SCAN+rVV10 at one k-point, without spin. A cell counts as relaxed if no force is over 0.15 eV/Å. A learned potential proposes how the ions follow a strain or a field, and directions in which it slides are pinned. That can leave one cell's modulus a fifth too high. The moduli are Voigt's averages, an upper bound. Neighbours are counted within 0.4 Å of the sum of their covalent radii but not across four-membered rings, and their means are over the atoms. The mean bond length averages each kind of bond's median. The formation energy is from the elements' crystals and molecules, whose runs had their own cutoff and k-meshes, with no correction. The electrons' responses are plain r²SCAN's. The spectrum is of independent electrons on a finer mesh, with the empty bands raised by HSE06's shift. Tauc's line is fitted where α is 100,000 to 400,000 per cm. The index is at 1550 nm, from that spectrum alone. The index leaves out the defects' absorption, below the Tauc gap or under 0.25 eV in r²SCAN. A nearly gapless cell's index can be a fifth from the others'.", "check_against_measurements": {"summary": "Against measurements on chalcogenide films and glasses, this method's mean error, and its root-mean-square error in a change, were: density 3% low and 4% (32 cases, and 1 with no value); Young's modulus 14% low and 20% (32 cases); index 7% high and 11% (18 cases); dielectric constant κ 4% high and 24% (8 cases, and 2 with no value); Tauc gap 22% low and 29% (27 cases). Over amorphous materials of all sorts, they were 1% high and 2% for 50 bond lengths, and 1% high and 13% for 53 coordination numbers. Between like materials the Tauc gap did no better than predicting no change. There were too few cases to judge dielectric constant κ. No formation energy or thermal conductivity was compared.", "properties": {"density": {"bar": "met", "least_change_taken_as_resolved": "10%"}, "Young's modulus": {"bar": "missed, with an error in a change of 20%, against a bar of 13% and 44% for predicting no change", "least_change_taken_as_resolved": "22%"}, "refractive index": {"bar": "missed, with an error in a change of 11%, against a bar of 3.5% and 22% for predicting no change", "least_change_taken_as_resolved": "13%"}, "mean bond length": {"bar": "missed, with an error in a change of 2.7% among films, against a bar of 2% and 22% for predicting no change", "least_change_taken_as_resolved": "4%"}, "mean coordination number": {"bar": "missed, with an error in a change of 13% (15% among films), against a bar of 10% and 69% for predicting no change", "least_change_taken_as_resolved": "17%"}}, "failed": {"Tauc gap, between like materials": "an error in a change of 29%, against a bar of 9% and 24% for predicting no change"}}, "atoms_in_the_cell": {"Ge": 15, "Sb": 16, "Se": 62, "Sn": 7}, "density_g_per_cm3": 4.777, "youngs_modulus_gpa": 17.786, "mean_coordination": 2.56, "mean_bond_length_angstrom": 2.545, "formation_energy_ev_per_atom": -0.222, "static_dielectric_constant": 22.493, "refractive_index": 2.948, "tauc_gap_ev": 1.562, "bulk_modulus_gpa": 13.218, "shear_modulus_gpa": 6.971, "electronic_dielectric_constant": 8.421, "hse06_gap_between_levels_at_gamma_ev": 1.055, "failures": [], "structure_from_the_learned_potential": {"cubic_cell_side_angstrom": 14.34, "positions_angstrom": {"Ge": [[0.868, 8.993, 1.717], [2.809, 8.285, 4.934], [8.808, 6.305, 8.126], [5.465, 13.117, 4.935], [1.27, 6.041, 7.648], [8.988, 12.017, 13.483], [4.923, 13.308, 11.173], [6.025, 13.6, 8.38], [0.421, 13.87, 9.723], [9.257, 2.883, 1.418], [12.295, 11.734, 11.963], [7.289, 1.144, 13.069], [4.195, 7.732, 1.651], [12.852, 3.466, 0.603], [3.565, 5.723, 10.721]], "Sb": [[3.682, 3.918, 4.261], [13.491, 10.741, 8.875], [12.981, 13.845, 6.792], [1.224, 1.393, 2.045], [7.115, 6.724, 11.541], [11.862, 2.053, 4.339], [5.218, 9.734, 12.713], [1.056, 12.367, 13.395], [10.211, 6.364, 2.062], [7.066, 2.472, 5.653], [11.766, 9.775, 0.868], [9.531, 8.747, 5.41], [14.158, 2.93, 10.953], [2.715, 12.035, 3.524], [12.374, 8.001, 7.133], [1.689, 5.682, 13.428]], "Se": [[0.938, 7.497, 3.653], [4.544, 2.525, 6.334], [4.9, 7.969, 3.88], [9.832, 11.732, 1.342], [14.278, 4.844, 6.152], [11.928, 11.66, 5.801], [10.174, 10.63, 11.926], [7.589, 8.077, 7.177], [3.69, 4.109, 12.404], [8.308, 7.145, 3.722], [10.787, 5.884, 6.807], [4.062, 0.206, 9.335], [1.432, 0.061, 11.78], [13.957, 10.142, 11.41], [10.945, 0.04, 2.852], [12.698, 4.851, 9.893], [3.031, 9.709, 1.006], [9.202, 14.162, 12.509], [12.12, 1.513, 11.463], [7.593, 3.037, 11.741], [11.034, 9.28, 8.847], [1.426, 12.302, 8.372], [12.841, 12.96, 13.876], [11.065, 1.894, 0.208], [8.635, 4.916, 0.36], [3.69, 2.175, 2.288], [2.23, 4.503, 9.178], [9.715, 8.146, 0.138], [2.395, 10.443, 5.747], [5.884, 11.834, 6.882], [6.733, 11.46, 14.068], [5.071, 0.289, 13.13], [0.406, 1.653, 8.664], [7.297, 0.129, 4.251], [14.17, 11.042, 2.326], [13.326, 3.849, 2.866], [6.977, 12.573, 10.282], [6.101, 4.44, 3.576], [8.166, 4.044, 8.02], [6.153, 7.361, 0.471], [0.063, 7.714, 8.819], [9.536, 3.512, 3.643], [9.445, 6.694, 10.395], [7.544, 1.016, 7.988], [7.33, 1.497, 1.101], [11.653, 8.715, 3.235], [3.296, 14.036, 5.122], [5.248, 11.648, 3.126], [12.386, 5.253, 13.535], [2.949, 5.73, 1.43], [3.302, 6.764, 6.67], [2.448, 13.726, 0.834], [10.506, 0.521, 6.721], [0.61, 2.615, 14.157], [5.553, 6.097, 9.505], [2.647, 7.609, 11.8], [12.369, 13.068, 9.893], [3.575, 11.4, 11.494], [8.404, 10.967, 4.571], [14.212, 0.578, 4.866], [14.045, 7.845, 0.117], [6.968, 9.241, 10.914]], "Sn": [[5.999, 3.012, 9.439], [7.847, 9.534, 1.775], [12.323, 3.579, 7.582], [5.785, 4.38, 0.816], [10.747, 3.865, 11.77], [13.798, 9.811, 4.755], [9.913, 13.133, 4.865]]}}, "structure_relaxed_by_dft": {"cubic_cell_side_angstrom": 14.497, "positions_angstrom": {"Ge": [[0.9, 9.08, 1.726], [2.792, 8.401, 4.988], [8.911, 6.397, 8.188], [5.521, 13.26, 4.953], [1.269, 6.114, 7.749], [9.133, 12.144, 13.636], [5.012, 13.489, 11.324], [6.055, 13.816, 8.468], [0.446, 14.008, 9.847], [9.349, 2.95, 1.402], [12.463, 11.885, 12.072], [7.41, 1.147, 13.195], [4.259, 7.815, 1.689], [12.96, 3.506, 0.595], [3.598, 5.755, 10.894]], "Sb": [[3.776, 3.939, 4.321], [13.706, 10.797, 8.992], [13.14, 14.023, 6.827], [1.251, 1.48, 2.077], [7.185, 6.82, 11.67], [11.932, 2.03, 4.368], [5.328, 9.887, 12.871], [1.045, 12.535, 13.612], [10.346, 6.426, 2.076], [7.168, 2.46, 5.704], [11.911, 9.915, 0.818], [9.61, 8.898, 5.459], [14.266, 2.891, 11.075], [2.753, 12.149, 3.539], [12.536, 8.074, 7.158], [1.715, 5.721, 13.632]], "Se": [[0.948, 7.601, 3.679], [4.641, 2.525, 6.381], [4.898, 8.024, 3.947], [10.005, 11.83, 1.336], [14.439, 4.851, 6.3], [12.05, 11.81, 5.868], [10.341, 10.774, 12.075], [7.723, 8.208, 7.242], [3.679, 4.099, 12.548], [8.458, 7.216, 3.78], [10.937, 5.962, 6.93], [4.121, 0.26, 9.504], [1.443, 0.031, 11.929], [14.105, 10.258, 11.569], [10.99, 0.03, 2.867], [12.856, 4.88, 10.056], [3.083, 9.783, 1.03], [9.297, 14.278, 12.626], [12.163, 1.529, 11.437], [7.75, 3.007, 11.821], [11.237, 9.406, 8.875], [1.451, 12.488, 8.453], [12.975, 13.141, 13.983], [11.151, 1.961, 0.176], [8.695, 5.025, 0.428], [3.745, 2.252, 2.3], [2.242, 4.595, 9.306], [9.845, 8.228, 0.164], [2.398, 10.579, 5.767], [5.888, 12.046, 6.968], [6.895, 11.536, 14.25], [5.2, 0.271, 13.308], [0.42, 1.651, 8.781], [7.376, 0.1, 4.291], [14.34, 11.153, 2.243], [13.378, 3.823, 2.885], [7.039, 12.763, 10.351], [6.185, 4.496, 3.62], [8.207, 4.154, 8.041], [6.243, 7.451, 0.526], [14.44, 7.702, 8.931], [9.637, 3.536, 3.648], [9.497, 6.717, 10.491], [7.609, 1.04, 8.032], [7.463, 1.512, 1.07], [11.723, 8.926, 3.222], [3.349, 14.188, 5.068], [5.294, 11.719, 3.188], [12.519, 5.319, 13.716], [3.013, 5.797, 1.476], [3.275, 6.903, 6.77], [2.418, 13.943, 0.843], [10.616, 0.502, 6.783], [0.541, 2.582, 14.311], [5.602, 6.153, 9.667], [2.671, 7.625, 12.018], [12.55, 13.141, 9.953], [3.666, 11.587, 11.726], [8.45, 11.125, 4.675], [14.288, 0.508, 4.807], [14.239, 7.843, 0.188], [7.038, 9.339, 11.037]], "Sn": [[6.104, 3.07, 9.539], [7.977, 9.562, 1.808], [12.464, 3.606, 7.754], [5.79, 4.449, 0.883], [10.851, 3.889, 11.928], [13.872, 9.976, 4.712], [10.038, 13.257, 4.913]]}}, "run_times": ["melt and quench on a learned NEP in LAMMPS, and an anneal on PET-MAD-S 1.6, 6 runs (100 atoms): 708 to 761 s each on 4 vCPUs (Intel Xeon).", "r²SCAN+rVV10 relaxation in VASP, 6 runs (100 atoms): 582 to 1,199 s each on 16 vCPUs (AMD EPYC, Intel Xeon).", "r²SCAN response to a field in VASP, 4 runs (100 atoms): 1,131 to 2,944 s each on 16 vCPUs (AMD EPYC, Intel Xeon).", "r²SCAN+rVV10 force constants in VASP, 4 runs (100 atoms): 700 to 775 s each on 16 vCPUs (AMD EPYC, Intel Xeon).", "r²SCAN+rVV10 elastic constants in VASP, 6 runs (100 atoms): 815 to 1,052 s each on 16 vCPUs (AMD EPYC, Intel Xeon).", "HSE06 levels in VASP, 4 runs (100 atoms): 165 to 309 s each on 16 vCPUs (AMD EPYC, Intel Xeon).", "r²SCAN optical spectrum in VASP, 4 runs (100 atoms): 495 to 750 s each on 16 vCPUs (AMD EPYC, Intel Xeon)."]}